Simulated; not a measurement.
{"material": "amorphous SiO₂/largely crystalline HfO₂ with an oxide layer of 50% Bi and 50% Sn, at 3.6×10¹⁴ cations/cm²", "family": "thinner and thicker dipole layers between amorphous silica and largely crystalline hafnia", "design": {"dopant": "Bi", "codopant": "Sn", "share": 50, "cations": 4}, "added_cations_1e14_per_cm2": {"Bi": 1.81, "Sn": 1.81}, "method": "Learned potentials made this structure. NEP89 quenched the two films, and PET-MAD relaxed them, and then, with every mass set to 25 u, melted the middle of the stack at 5000 K, held it at 3200 K for 4.5 ps, cooled it to 1400 K in 9 ps and then to 100 K, and relaxed it. r²SCAN at 500 eV (PAW, Γ point, dipole correction) then relaxed it for up to 12 steps, towards 0.12 eV/Å. Atoms tagged 0 stayed where the potentials put them, and those tagged 2 moved as one body. The undoped stacks' and crystalline oxides' values were calculated beforehand in the DFT code, with the same PAW files. A threshold shift is the vacuum step of a blank, which is the same stack with a layer of HfO₂, less this stack's. The blank's layer has as many cations as this one. What HSE06 adds to the blank is taken from a blank with eight. No cell was tested for whether bonds still join the silica to the hafnia.", "check_against_measurements": "At this dose the method failed its check. With La, Al and Y, mean shifts from the blank were 0.165 V off, where predicting no shift gives 0.166, though the three came out in the measured order. From the stack with no layer, which wasn't the check's zero, they were 0.05 V off. The measured values were interpolated or scaled from other doses, and the other elements and quantities are unchecked at this one. No measured shift was compared for Bi. No measured shift was compared for Sn.", "limits": "There is no silicon channel, gate metal or fixed charge, and the layer was put at the interface by hand. The potentials have no explicit long-range electrostatics. PET-MAD's energies favour large dipoles more than r²SCAN's do, so it probably exaggerates differences between layers. The slab's free faces can set its gap. The melt's height is fixed by an assumed volume for each oxide, which the added thickness mostly repeats.", "note": "This is one small glass. Its step scatters from glass to glass by 0.6 to 1.2 V, depending on the layer, so only the mean of many is a prediction. A state's shares are as the DFT code divides it among the atoms, and another division would give other shares.", "zero_of_the_shifts": "The blank only adds HfO₂ to HfO₂, which should shift nothing, yet its vacuum step lies 0.21 ± 0.05 V from that of the stack with no layer, for an unknown cause. So the zero of these shifts is unsure by about that much, and those from the blank were mostly more negative than the measured ones. This layer's mean shift is negative from the blank and positive from the stack with no layer, so the calculation doesn't show which way it moves a threshold.", "threshold_shift_of_all_cells_V": {"mean": -0.192, "standard_error": 0.061, "cells": 123, "mean_from_the_stack_with_no_layer": 0.01}, "left_out_of_the_mean_because": "the gap was under 0.2 eV", "r2SCAN": {"vacuum_step_hafnia_less_silica_eV": -1.348, "slab_gap_eV": 0.047, "highest_filled_state_shares": {"O": 0.83, "Si": 0.02, "Hf": 0.01, "Bi": 0.0, "Sn": 0.13}, "lowest_empty_state_shares": {"O": 0.71, "Si": 0.02, "Hf": 0.0, "Bi": 0.01, "Sn": 0.25}, "threshold_shift_V": -0.25, "largest_force_left_eV_per_angstrom": 0.095, "dopants": {"Bi": {"effective_coordination_number": 3.21, "oxygen_bond_angstrom": 2.179, "share_of_its_oxygens_on_Si": 0.5, "share_of_its_oxygens_on_Hf": 0.5}, "Sn": {"effective_coordination_number": 3.88, "oxygen_bond_angstrom": 2.0, "share_of_its_oxygens_on_Si": 0.43, "share_of_its_oxygens_on_Hf": 0.57}}, "Si_O_Si_bridges": 43, "oxygens_on_one_Si": 10, "O_O_bonds": 0}, "structure_from_the_learned_potentials": {"cell_angstrom": [10.5, 10.5, 28.0], "elements": "O O Si O O Si O Si Si O O O Si O O O O O O O O O O Si O O O O O Si Si O Si Si O O O O Si O O O O Si Si O Si Si Si O O Si Si O Si O O O Si O O O Si O Si O O Si O O O Si O O Hf O O O Hf O Hf O O O O O O Hf O O Hf O O O O O Hf O Hf O Hf O Hf O Hf Hf O Hf Hf Hf O Hf O O Hf O O Hf O Hf O Hf O O O O O O O O Hf Hf O Hf O O O O Hf O Hf O O O O O Bi Bi Sn O O O O O Sn", "tags": "10111001000001111011110001100110010111100010001010000010110100100001101012122121121112211211112112221122221222212121212211221221111211122221121211111111111", "positions_angstrom": [[6.538, 9.02, 13.746], [4.267, 9.809, 8.721], [3.617, 0.806, 12.076], [9.294, 2.911, 13.184], [2.48, 4.724, 11.578], [1.011, 0.326, 6.674], [6.202, 9.382, 6.801], [6.223, 9.621, 12.265], [4.406, 6.244, 7.143], [1.91, 1.123, 5.573], [3.037, 5.492, 7.534], [6.726, 3.792, 5.113], [10.164, 8.204, 6.561], [1.218, 6.398, 9.771], [6.598, 0.522, 9.606], [5.2, 0.37, 12.334], [7.455, 2.144, 11.549], [7.624, 4.59, 7.531], [2.054, 8.875, 10.184], [0.051, 4.755, 15.016], [1.22, 7.186, 14.376], [2.747, 10.393, 13.102], [8.337, 10.475, 7.792], [10.288, 6.881, 9.103], [7.386, 8.302, 8.84], [1.8, 3.886, 9.235], [7.702, 9.771, 11.473], [5.408, 3.419, 7.395], [9.9, 5.67, 8.097], [9.338, 5.639, 11.552], [10.334, 6.366, 14.47], [10.489, 1.35, 7.38], [3.357, 1.663, 6.099], [1.397, 4.908, 10.415], [8.288, 2.269, 6.46], [10.452, 4.561, 11.069], [4.494, 4.968, 13.064], [3.591, 2.415, 12.398], [6.887, 9.409, 10.051], [9.252, 4.658, 5.609], [2.946, 2.609, 7.38], [0.332, 9.541, 5.948], [7.974, 4.788, 11.794], [2.288, 4.052, 7.709], [7.985, 3.82, 6.141], [8.599, 2.178, 9.095], [7.216, 2.021, 9.969], [4.647, 9.438, 7.18], [2.751, 10.02, 9.348], [0.233, 6.815, 5.926], [1.908, 10.267, 7.898], [6.268, 4.406, 8.384], [8.918, 1.454, 7.698], [4.84, 5.424, 5.777], [3.275, 3.972, 12.768], [10.433, 8.205, 8.176], [1.582, 3.801, 16.748], [6.391, 3.427, 9.669], [7.622, 9.087, 7.455], [9.238, 6.794, 10.379], [4.16, 0.255, 6.327], [5.475, 5.844, 8.351], [7.866, 3.345, 12.578], [4.175, 7.852, 6.933], [10.364, 5.351, 6.565], [8.543, 8.26, 6.402], [1.026, 4.237, 6.708], [1.242, 3.559, 15.166], [0.539, 6.259, 17.249], [4.233, 2.712, 5.183], [5.678, 8.72, 10.972], [5.255, 3.833, 5.798], [3.443, 5.905, 17.422], [6.66, 0.807, 22.826], [9.815, 4.465, 17.119], [6.663, 4.306, 22.836], [1.409, 0.804, 22.827], [8.066, 7.914, 18.968], [2.705, 9.547, 22.458], [0.278, 7.833, 19.222], [6.804, 6.191, 18.737], [9.43, 2.554, 21.067], [5.345, 0.408, 19.199], [8.099, 3.833, 16.352], [5.528, 0.93, 15.481], [9.102, 7.806, 22.879], [6.708, 6.053, 20.875], [4.232, 3.992, 17.747], [5.724, 9.428, 17.072], [6.705, 9.556, 20.869], [1.821, 5.981, 18.76], [0.682, 0.742, 19.106], [2.82, 7.778, 18.939], [5.53, 4.623, 19.132], [6.709, 2.563, 20.873], [5.656, 2.502, 17.465], [6.624, 2.818, 15.667], [1.457, 6.05, 20.875], [2.707, 2.55, 22.46], [6.661, 7.808, 22.828], [6.942, 9.548, 18.795], [8.239, 9.262, 16.759], [7.956, 9.553, 22.453], [4.177, 9.549, 21.067], [0.043, 0.804, 21.353], [7.958, 2.552, 22.457], [5.495, 7.828, 19.222], [7.957, 6.053, 22.46], [2.706, 6.048, 22.462], [0.042, 7.803, 21.354], [3.85, 7.8, 22.885], [4.597, 0.758, 17.409], [3.855, 4.299, 22.887], [10.088, 2.478, 17.584], [5.291, 7.801, 21.357], [9.263, 6.972, 15.516], [4.18, 6.051, 21.074], [9.482, 0.599, 17.29], [1.409, 7.8, 22.83], [0.046, 4.304, 21.357], [2.766, 4.2, 19.171], [1.575, 9.385, 18.73], [9.102, 0.801, 22.878], [9.428, 9.554, 21.061], [6.779, 3.453, 13.763], [3.85, 0.795, 22.88], [1.46, 2.56, 20.874], [0.238, 9.438, 17.175], [0.239, 4.392, 19.152], [3.136, 2.049, 17.842], [4.296, 7.761, 17.434], [5.296, 4.303, 21.361], [5.081, 4.264, 15.802], [1.384, 2.69, 18.685], [5.979, 6.64, 16.989], [4.182, 2.553, 21.073], [1.455, 9.551, 20.871], [9.105, 4.302, 22.881], [5.291, 0.801, 21.355], [0.693, 2.049, 15.015], [9.5, 7.634, 17.473], [1.412, 4.303, 22.835], [8.618, 5.756, 18.047], [9.43, 6.053, 21.071], [8.233, 1.068, 15.568], [2.385, 3.928, 14.131], [2.338, 8.955, 14.73], [5.501, 5.947, 14.592], [9.943, 1.102, 13.694], [8.27, 0.514, 18.752], [9.71, 6.304, 12.974], [4.03, 7.739, 15.299], [3.107, 9.706, 17.329], [3.094, 0.672, 10.519], [6.902, 9.96, 15.436]]}, "structure_after_r2SCAN": {"cell_angstrom": [10.5, 10.5, 28.0], "elements": "O O Si O O Si O Si Si O O O Si O O O O O O O O O O Si O O O O O Si Si O Si Si O O O O Si O O O O Si Si O Si Si Si O O Si Si O Si O O O Si O O O Si O Si O O Si O O O Si O O Hf O O O Hf O Hf O O O O O O Hf O O Hf O O O O O Hf O Hf O Hf O Hf O Hf Hf O Hf Hf Hf O Hf O O Hf O O Hf O Hf O Hf O O O O O O O O Hf Hf O Hf O O O O Hf O Hf O O O O O Bi Bi Sn O O O O O Sn", "tags": "10111001000001111011110001100110010111100010001010000010110100100001101012122121121112211211112112221122221222212121212211221221111211122221121211111111111", "positions_angstrom": [[6.52, 9.049, 13.713], [4.267, 9.809, 8.721], [3.624, 0.921, 12.053], [9.289, 3.04, 13.073], [2.557, 4.845, 11.506], [1.011, 0.326, 6.674], [6.202, 9.382, 6.801], [6.21, 9.654, 12.234], [4.406, 6.244, 7.143], [1.91, 1.123, 5.573], [3.037, 5.492, 7.534], [6.726, 3.792, 5.113], [10.164, 8.204, 6.561], [1.241, 6.46, 9.743], [6.571, 0.515, 9.576], [5.174, 0.398, 12.318], [7.478, 2.11, 11.507], [7.624, 4.59, 7.531], [2.034, 8.998, 10.244], [0.139, 4.895, 14.89], [1.249, 7.288, 14.13], [2.688, 10.59, 13.096], [8.337, 10.475, 7.792], [10.288, 6.881, 9.103], [7.386, 8.302, 8.84], [1.8, 3.91, 9.236], [7.694, 9.79, 11.455], [5.408, 3.419, 7.395], [9.9, 5.67, 8.097], [9.329, 5.672, 11.495], [10.357, 6.498, 14.345], [10.489, 1.35, 7.38], [3.357, 1.663, 6.099], [1.435, 4.974, 10.387], [8.288, 2.269, 6.46], [10.502, 4.633, 11.069], [4.651, 5.11, 12.897], [3.665, 2.54, 12.322], [6.882, 9.414, 10.032], [9.252, 4.658, 5.609], [2.946, 2.609, 7.38], [0.332, 9.541, 5.948], [7.97, 4.794, 11.629], [2.288, 4.052, 7.709], [7.985, 3.82, 6.141], [8.599, 2.178, 9.095], [7.201, 2.006, 9.93], [4.647, 9.438, 7.18], [2.763, 10.076, 9.324], [0.233, 6.815, 5.926], [1.908, 10.267, 7.898], [6.268, 4.406, 8.384], [8.918, 1.454, 7.698], [4.84, 5.424, 5.777], [3.415, 4.126, 12.663], [10.433, 8.205, 8.176], [1.713, 3.942, 16.628], [6.374, 3.412, 9.661], [7.622, 9.087, 7.455], [9.231, 6.835, 10.347], [4.16, 0.255, 6.327], [5.475, 5.844, 8.351], [7.826, 3.388, 12.442], [4.175, 7.852, 6.933], [10.364, 5.351, 6.565], [8.543, 8.26, 6.402], [1.026, 4.237, 6.708], [1.395, 3.786, 15.047], [0.551, 6.318, 17.12], [4.233, 2.712, 5.183], [5.665, 8.746, 10.952], [5.255, 3.833, 5.798], [3.448, 6.042, 17.3], [6.673, 0.9, 22.69], [9.851, 4.527, 16.995], [6.676, 4.399, 22.7], [1.422, 0.898, 22.691], [8.104, 7.976, 18.874], [2.718, 9.64, 22.322], [0.328, 7.914, 19.084], [6.812, 6.295, 18.613], [9.443, 2.648, 20.931], [5.384, 0.513, 19.038], [8.206, 3.78, 16.135], [5.884, 1.085, 15.388], [9.115, 7.9, 22.743], [6.721, 6.146, 20.738], [4.192, 4.129, 17.62], [5.778, 9.542, 16.899], [6.718, 9.65, 20.733], [1.834, 6.086, 18.647], [0.65, 0.804, 18.944], [2.866, 7.872, 18.84], [5.521, 4.745, 18.972], [6.722, 2.656, 20.736], [5.61, 2.664, 17.314], [6.544, 3.07, 15.537], [1.47, 6.144, 20.738], [2.72, 2.644, 22.324], [6.674, 7.901, 22.692], [6.991, 9.636, 18.68], [8.293, 9.377, 16.766], [7.969, 9.646, 22.317], [4.19, 9.642, 20.931], [0.056, 0.898, 21.217], [7.97, 2.646, 22.321], [5.523, 7.944, 19.074], [7.97, 6.147, 22.324], [2.719, 6.142, 22.326], [0.055, 7.897, 21.218], [3.863, 7.894, 22.748], [4.675, 0.875, 17.278], [3.868, 4.392, 22.75], [10.229, 2.529, 17.35], [5.304, 7.894, 21.221], [9.336, 7.169, 15.392], [4.192, 6.144, 20.938], [9.637, 0.639, 17.292], [1.422, 7.894, 22.694], [0.059, 4.397, 21.221], [2.771, 4.305, 19.062], [1.648, 9.456, 18.628], [9.114, 0.894, 22.742], [9.441, 9.648, 20.925], [6.748, 3.497, 13.607], [3.862, 0.889, 22.744], [1.472, 2.654, 20.737], [0.346, 9.464, 17.036], [0.241, 4.46, 18.985], [3.145, 2.099, 17.732], [4.321, 7.889, 17.332], [5.309, 4.396, 21.225], [5.081, 4.486, 15.665], [1.435, 2.767, 18.58], [6.008, 6.784, 16.838], [4.195, 2.646, 20.937], [1.468, 9.645, 20.734], [9.118, 4.395, 22.744], [5.304, 0.894, 21.218], [0.897, 2.249, 14.83], [9.534, 7.697, 17.391], [1.425, 4.396, 22.699], [8.586, 5.814, 17.823], [9.442, 6.147, 20.934], [8.753, 0.828, 15.192], [2.56, 4.16, 14.05], [2.267, 9.05, 14.68], [5.475, 6.22, 14.483], [10.053, 1.364, 13.686], [8.285, 0.651, 18.628], [9.608, 6.36, 12.92], [3.98, 7.864, 15.169], [3.17, 9.809, 17.21], [3.082, 0.729, 10.498], [7.081, 10.007, 15.337]]}, "run_times": ["melt and quench of 2 cells with the learned potential PET-MAD, 64 runs (155 atoms): 1,879 to 5,284 s each on 4 vCPUs (AMD EPYC, Intel Xeon).", "r²SCAN relaxation, 128 runs (155 atoms): 81 to 1,087 s each on 16 vCPUs (AMD EPYC, Intel Xeon).", "HSE06 single point, 4 runs (155 atoms): 502 to 830 s each on 16 vCPUs (AMD EPYC, Intel Xeon)."]}